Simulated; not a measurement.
{"formula": "Ca2Au3Ge", "space_group": "Pmm2", "property": "orbital make-up of the electronic states", "method": {"name": "r²SCAN, with Löwdin's projections of the states", "program": "our DFT code", "known_error": "In our tests on 61 crystals, our DFT code and VASP agreed within 0.05 eV on a centre and 1 point on a share nine times in ten, but another choice of orbitals often changes a share by 10 to 60% of itself, and typically moves a centre by 0.1 eV, or by 0.3 for an early metal's d and 0.7 for a metal's p."}, "notes": ["Our DFT code projects the states on free atoms' orbitals, made orthogonal by Löwdin's method, and our own script averages over energy, so counts and shares are approximate.", "A shell's centre is the mean energy of the middle 80% of its filled states, over all its element's atoms, and its marks are the means around their 10% and 90% points. Its count includes its share of the bonds, so a formally empty shell has one too.", "Energies are from the Fermi level, and states are counted down to −12 eV, or −17 for Ge 4s and Ge 4p. A shell may have gaps between its marks, so its centre is a mean and needn't be a level. Weight in a distant band can pull a mark far out, and the centre too.", "Densities of states are of both spins, and are converged to about 5%, except beside narrow peaks and in dips. Those at the Fermi level are averaged over about 0.1 eV, so beside a steep edge they take in its tail.", "The empty d shell of Ca is projected on for the shares, and not for the counts.", "The d shell of Ca is wide enough to take in part of the neighbours' states, so its weight at the Fermi level can be too high.", "These states are calculated without spin–orbit coupling, which would split Au 5d."], "caution": "Some of these results are doubtful; see the notes after them.", "structure": {"cell": {"a": 3.629, "b": 4.602, "c": 7.923}, "sites": [["Ca", "1a", 0, 0, 0], ["Ca", "1b", 0, 0.5, 0.4776], ["Au", "1c", 0.5, 0, 0.3289], ["Au", "1c", 0.5, 0, 0.6781], ["Au", "1d", 0.5, 0.5, 0.136], ["Ge", "1d", 0.5, 0.5, 0.8116]], "relaxed_in": "r²SCAN", "starting_structure": "a calculated one from the Alexandria database"}, "values": {"filled_shells": {"Au 5d": {"electrons_per_atom": 9.8, "centre_eV": -4.68, "lower_mark_eV": -5.8, "upper_mark_eV": -3.3}, "Ge 4s": {"electrons_per_atom": 1.7, "centre_eV": -8.6, "lower_mark_eV": -10.1, "upper_mark_eV": -2.7}, "Ge 4p": {"electrons_per_atom": 3.5, "centre_eV": -2.76, "lower_mark_eV": -6.0, "upper_mark_eV": -0.5}}, "states_at_the_fermi_level_per_eV_per_atom": 0.32, "mean_states_per_eV_per_atom_in_ranges_from_the_fermi_level": {"−1.5 to 0 eV": 0.36, "−0.3 to 0 eV": 0.32, "0 to 0.3 eV": 0.38, "0 to 1.5 eV": 0.4}, "shares_at_the_fermi_level_percent": {"Ca 3d": 26, "Ge 4p": 24, "Au 5d": 8, "Ge 4s": 2, "the rest": 40}, "states_at_the_fermi_level_per_eV_per_atom_of_its_element": {"Ca 3d": 0.26, "Au 5d": 0.052, "Ge 4s": 0.04, "Ge 4p": 0.46}}, "ground_state": {"method": "r²SCAN", "program": "our DFT code", "energy_above_hull_meV_per_atom": 35, "magnetic_order": "none"}, "notes_on_the_results": {"notes": ["Within 1.5 eV of the Fermi level the density of states, per eV and atom and averaged over about 0.1 eV, is highest (0.49) at +1.45 eV. Within 1.5 eV of the Fermi level it is lowest (0.30) at the lower end of that range.", "The rest of the states lies in shells that aren't named, such as most elements' outer s, or in no orbital, as between the atoms. At the Fermi level it is so large that the named shells are a poor description. Most metals' empty p shells aren't projected on, so their neighbours' counts and shares take in part of that weight."]}, "run_times": {"this_property": ["Our DFT code, r²SCAN single point with density of states, 2 runs (6 atoms, 400 k-points, 2,268-point k-mesh for the density of states): 28 to 30 s each on 16 vCPUs (AMD EPYC).", "Of these, the runs added for the analysis of the shells (methods run: r²SCAN) used 7.5 vCPU-minutes.", "Of these, the runs added for the analysis of the Fermi level (methods run: r²SCAN) used 8.0 vCPU-minutes.", "A calculation may also rest on runs that weren't added for it."]}}